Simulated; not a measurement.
{"material": "amorphous Hf₅₅Ta₃₄Y₁₁ oxide", "family": "amorphous high-κ oxides", "design": {"base": "Hf", "second": "Ta", "second_percent": 34, "third": "Y", "third_percent": 11, "fourth": null, "fourth_percent": 0, "nitrogen": 0}, "nominal_atomic_percent": {"Hf": 17.66, "O": 67.9, "Ta": 10.91, "Y": 3.53}, "method": "One cell of this glass, which learned potentials quenched from the melt and DFT then relaxed. One cell's values scatter about the glass's. Springs kept the hot anions from pairing. So fast a quench leaves more disorder than a real glass has, and the composition may really crystallise or unmix. VASP then calculated the cells in r²SCAN+rVV10 at one k-point, without spin. A learned potential proposes how the ions follow a strain or a field, and directions in which it slides are pinned. That can leave one cell's modulus a fifth too high. The moduli are Voigt's averages, an upper bound. Neighbours are counted within 1.32 times the cation's usual distance to its three nearest anions, and their means are over the cations. The mean bond length averages each kind of bond's median. The formation energy is from the elements' crystals and molecules, with no correction. The electrons' responses are plain r²SCAN's. The spectrum is of independent electrons on a finer mesh, with the empty bands raised by HSE06's shift. Tauc's line is fitted where α is 30,000 to 200,000 per cm, and no gap is given where it ends well below the cells' lowest transitions. The index is at 633 nm, from ε∞ in a finite field, with that spectrum's dispersion.", "check_against_measurements": {"summary": "Against measurements on dense films and bulk glasses of oxides and oxynitrides, this method's mean error, and its root-mean-square error in a change, were: density 1% low and 5% (45 cases); Young's modulus 18% low and 21% (29 cases); index 1% high and 3% (34 cases); dielectric constant κ 3% low and 37% (76 cases); Tauc gap 13% low and 23% (31 cases, and 1 with no value). Over amorphous materials of all sorts, they were 1% high and 2% for 50 bond lengths, and 1% high and 13% for 53 coordination numbers. No formation energy or thermal conductivity was compared.", "properties": {"density": {"bar": "met", "least_change_taken_as_resolved": "12%"}, "Young's modulus": {"bar": "missed, with an error in a change of 21% (23% among films), against a bar of 11% and 64% for predicting no change", "least_change_taken_as_resolved": "26%"}, "refractive index": {"bar": "missed, with an error in a change of 4.1% among films, against a bar of 3.5% and 19% for predicting no change", "least_change_taken_as_resolved": "7%"}, "dielectric constant κ": {"bar": "missed, with an error in a change of 37% (45% among films), against a bar of 15% and 90% for predicting no change", "least_change_taken_as_resolved": "57%"}, "Tauc gap": {"bar": "missed, with an error in a change of 23%, against a bar of 9% and 39% for predicting no change", "least_change_taken_as_resolved": "26%"}, "mean bond length": {"bar": "missed, with an error in a change of 2.7% among films, against a bar of 2% and 22% for predicting no change", "least_change_taken_as_resolved": "4%"}, "mean coordination number": {"bar": "missed, with an error in a change of 13% (15% among films), against a bar of 10% and 69% for predicting no change", "least_change_taken_as_resolved": "17%"}}}, "atoms_in_the_cell": {"Hf": 17, "O": 65, "Ta": 10, "Y": 4}, "density_g_per_cm3": 8.677, "youngs_modulus_gpa": 146.986, "mean_coordination": 6.355, "mean_bond_length_angstrom": 2.101, "formation_energy_ev_per_atom": -3.517, "static_dielectric_constant": 19.267, "refractive_index": 2.122, "tauc_gap_ev": 5.077, "bulk_modulus_gpa": 134.674, "shear_modulus_gpa": 55.757, "electronic_dielectric_constant": 4.355, "hse06_gap_between_levels_at_gamma_ev": 4.862, "failures": [], "structure_from_the_learned_potential": {"cubic_cell_side_angstrom": 10.631, "positions_angstrom": {"Hf": [[0.225, 0.768, 10.405], [8.77, 7.187, 2.173], [9.456, 6.807, 9.651], [6.224, 3.386, 6.067], [8.374, 1.172, 4.474], [2.84, 9.649, 5.511], [0.315, 9.929, 3.025], [10.31, 9.397, 6.944], [4.02, 4.635, 3.339], [4.951, 3.703, 8.992], [1.421, 6.6, 1.597], [5.711, 7.549, 3.154], [4.517, 0.423, 8.679], [9.177, 4.054, 3.807], [3.663, 2.245, 1.123], [4.714, 6.518, 6.473], [6.61, 4.933, 1.122]], "O": [[9.29, 3.154, 7.354], [3.327, 0.938, 4.658], [3.027, 7.6, 5.804], [0.194, 0.489, 8.297], [6.262, 7.682, 6.515], [1.926, 4.854, 0.724], [0.089, 7.828, 2.9], [7.026, 10.348, 0.861], [0.823, 9.957, 5.204], [6.459, 0.031, 8.575], [6.533, 8.266, 9.469], [0.867, 7.326, 9.364], [8.649, 6.351, 7.777], [10.168, 6.234, 0.996], [8.015, 5.459, 10.301], [8.838, 8.326, 0.436], [10.288, 2.73, 10.591], [6.715, 5.331, 6.02], [4.899, 5.966, 2.036], [6.642, 3.182, 8.061], [9.212, 8.939, 8.699], [8.593, 8.59, 6.117], [1.339, 10.047, 0.948], [7.873, 3.207, 5.011], [3.797, 10.016, 10.21], [4.533, 4.536, 7.037], [3.799, 7.115, 8.338], [7.575, 7.472, 3.906], [5.025, 3.587, 1.742], [2.387, 6.007, 3.204], [8.915, 2.316, 2.749], [2.748, 3.114, 2.741], [1.111, 1.167, 3.019], [9.101, 10.159, 3.748], [4.828, 6.219, 4.476], [9.443, 5.75, 5.011], [4.158, 0.644, 2.146], [5.062, 3.037, 4.414], [3.958, 2.197, 7.594], [10.207, 2.173, 4.94], [2.489, 9.293, 3.254], [1.9, 5.482, 7.073], [2.759, 7.758, 0.726], [0.357, 7.473, 6.597], [1.983, 1.993, 10.618], [1.659, 2.104, 6.096], [6.449, 1.127, 5.522], [2.948, 4.171, 9.056], [9.754, 0.295, 1.42], [0.536, 4.149, 3.728], [7.372, 2.959, 0.575], [4.794, 2.033, 10.074], [5.431, 5.257, 10.08], [1.101, 2.954, 8.143], [5.238, 9.64, 4.367], [6.85, 7.07, 1.456], [6.782, 1.11, 2.946], [4.872, 8.715, 1.753], [9.045, 0.483, 6.43], [4.341, 10.074, 6.933], [10.445, 4.946, 9.304], [1.863, 9.273, 7.476], [8.173, 5.145, 2.508], [2.705, 4.1, 5.134], [8.67, 0.881, 9.954]], "Ta": [[3.171, 9.547, 1.448], [1.926, 7.386, 7.854], [8.109, 6.726, 6.063], [1.536, 2.52, 4.153], [5.12, 0.888, 4.0], [2.638, 3.593, 7.071], [1.16, 3.847, 9.976], [7.753, 9.584, 9.883], [10.44, 1.866, 6.925], [8.039, 1.294, 1.282]], "Y": [[4.864, 7.362, 10.468], [6.654, 9.782, 6.555], [1.139, 6.071, 5.012], [8.538, 3.563, 9.354]]}}, "structure_relaxed_by_dft": {"cubic_cell_side_angstrom": 10.609, "positions_angstrom": {"Hf": [[0.226, 0.745, 10.383], [8.753, 7.172, 2.182], [9.431, 6.795, 9.627], [6.211, 3.359, 6.057], [8.352, 1.169, 4.468], [2.842, 9.634, 5.491], [0.308, 9.904, 3.02], [10.281, 9.379, 6.919], [4.002, 4.643, 3.315], [4.952, 3.714, 8.976], [1.406, 6.585, 1.575], [5.692, 7.543, 3.169], [4.513, 0.434, 8.668], [9.172, 4.044, 3.797], [3.652, 2.253, 1.112], [4.7, 6.5, 6.467], [6.605, 4.933, 1.124]], "O": [[9.267, 3.167, 7.319], [3.295, 0.953, 4.641], [3.021, 7.586, 5.794], [0.191, 0.488, 8.276], [6.244, 7.665, 6.483], [1.934, 4.833, 0.731], [0.097, 7.804, 2.895], [7.011, 10.318, 0.868], [0.812, 9.953, 5.193], [6.453, 0.038, 8.563], [6.536, 8.245, 9.421], [0.878, 7.304, 9.377], [8.633, 6.34, 7.753], [10.13, 6.202, 1.005], [7.991, 5.457, 10.276], [8.823, 8.302, 0.441], [10.261, 2.711, 10.585], [6.688, 5.311, 6.012], [4.892, 5.97, 2.026], [6.636, 3.174, 8.046], [9.22, 8.92, 8.695], [8.572, 8.576, 6.11], [1.323, 9.995, 0.949], [7.849, 3.193, 4.988], [3.791, 10.012, 10.203], [4.525, 4.52, 7.029], [3.807, 7.109, 8.325], [7.555, 7.429, 3.924], [5.016, 3.586, 1.732], [2.385, 6.002, 3.184], [8.905, 2.305, 2.738], [2.746, 3.111, 2.726], [1.103, 1.159, 2.992], [9.062, 10.122, 3.73], [4.809, 6.194, 4.471], [9.432, 5.736, 4.992], [4.142, 0.656, 2.146], [5.047, 3.011, 4.397], [3.968, 2.191, 7.564], [10.184, 2.19, 4.921], [2.484, 9.285, 3.267], [1.919, 5.47, 7.069], [2.771, 7.739, 0.733], [0.369, 7.455, 6.589], [1.973, 1.961, 10.584], [1.655, 2.089, 6.086], [6.426, 1.123, 5.517], [2.945, 4.139, 9.053], [9.729, 0.28, 1.412], [0.547, 4.143, 3.686], [7.345, 2.961, 0.571], [4.783, 2.034, 10.047], [5.422, 5.26, 10.063], [1.09, 2.955, 8.127], [5.205, 9.618, 4.372], [6.835, 7.074, 1.465], [6.767, 1.116, 2.939], [4.867, 8.708, 1.763], [9.02, 0.485, 6.407], [4.325, 10.064, 6.921], [10.418, 4.937, 9.298], [1.863, 9.265, 7.465], [8.156, 5.127, 2.501], [2.705, 4.087, 5.113], [8.65, 0.885, 9.93]], "Ta": [[3.166, 9.529, 1.449], [1.927, 7.379, 7.851], [8.081, 6.709, 6.035], [1.539, 2.508, 4.138], [5.098, 0.912, 3.986], [2.638, 3.58, 7.056], [1.154, 3.824, 9.965], [7.748, 9.57, 9.869], [10.419, 1.868, 6.909], [8.023, 1.302, 1.285]], "Y": [[4.876, 7.359, 10.455], [6.634, 9.76, 6.546], [1.146, 6.054, 5.001], [8.522, 3.554, 9.328]]}}, "run_times": ["melt and quench on the learned potential PET-MAD-S 1.6, 6 runs (96 to 100 atoms): 3,642 to 4,443 s each on 4 vCPUs (Intel Xeon).", "r²SCAN+rVV10 relaxation in VASP, 6 runs (96 to 100 atoms): 297 to 1,042 s each on 16 vCPUs (AMD EPYC, Intel Xeon).", "r²SCAN response to a field in VASP, 4 runs (96 to 100 atoms): 1,102 to 2,541 s each on 16 vCPUs (AMD EPYC, Intel Xeon).", "r²SCAN+rVV10 force constants in VASP, 4 runs (96 to 100 atoms): 473 to 845 s each on 16 vCPUs (AMD EPYC).", "r²SCAN+rVV10 elastic constants in VASP, 6 runs (96 to 100 atoms): 691 to 1,638 s each on 16 vCPUs (AMD EPYC, Intel Xeon).", "HSE06 levels in VASP, 4 runs (96 to 100 atoms): 211 to 488 s each on 16 vCPUs (AMD EPYC, Intel Xeon).", "r²SCAN optical spectrum in VASP, 4 runs (96 to 100 atoms): 559 to 860 s each on 16 vCPUs (AMD EPYC, Intel Xeon)."]}